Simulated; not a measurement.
{"formula": "Sc3IrO", "space_group": "Cmcm", "property": "surface energy and work function", "of": {"face": "(1 3 0)", "termination": "Ir, with Sc at 0.15 Å beneath it as cut"}, "method": {"name": "r²SCAN on a slab", "program": "dft", "known_error": "In our r²SCAN tests, work functions were 0.2 eV too low on average and up to 0.7 (37 faces of 16 crystals), and five elements' mean surface energies within 21% of measurement; compounds' are untested."}, "notes": ["The surface stress is rough: in our test on one face of a metal, it went from 0.8 to 1.9 N/m with the mesh and the thickness.", "The cut breaks 28.0 Sc–Sc (3.15 to 3.31 Å), 9.3 Sc–Ir (2.71 to 2.73 Å) and 6.2 Sc–O (2.31 Å) bonds per nm², for the two new faces together.", "The slab is bare and stoichiometric. A learned potential (PET-OMat) chose its cut and starting positions, from which r²SCAN relaxed it. A reconstruction may have been missed, and no other thickness was tried.", "The values leave out spin–orbit coupling."], "caution": "The crystal's structure or ground state is in some doubt; see the notes after the results.", "structure": {"cell": {"a": 3.294, "b": 11.535, "c": 8.476}, "sites": [["Sc", "4c", 0, 0.0531, 0.25], ["Sc", "8f", 0, 0.3665, 0.0598], ["Ir", "4c", 0, 0.74, 0.25], ["O", "4a", 0, 0, 0]], "relaxed_in": "r²SCAN", "starting_structure": "a calculated one from the Alexandria database", "slab": {"atoms": 50, "thickness_A": 12.5, "surface_cell": {"a": 7.59, "b": 8.48, "gamma": 90.0}}}, "values": {"surface_energy_J_per_m2": 1.28, "work_function_eV": 3.59, "tensile_surface_stress_averaged_over_directions_N_per_m": 2.0, "outer_atoms_move_out_from_slab_middle_A": {"Ir": -0.29}}, "ground_state": {"method": "r²SCAN", "program": "dft", "energy_above_hull_meV_per_atom": 40, "magnetic_order": "none"}, "notes_on_the_results": {"notes": ["The remaining notes are on the crystal's structure and ground state.", "Another structure of this formula, one built by analogy with a form of Sc₃AuO, in space group R-3c, lies 21 meV per atom below the crystal."]}, "run_times": {"this_property": ["The learned potential PET-OMat, first guess at the structure, which DFT may not use (10 atoms): 6 s on 4 vCPUs (AMD EPYC).", "The learned potential PET-OMat, screening and relaxations of candidate slabs, 4 runs (at most 112 atoms): from 32 s (1 face) to 4.3 min (13 faces) on 16 vCPUs, summing to 7.1 min.", "r²SCAN relaxation in a fixed cell (50 atoms, 25 k-points, cell with vacuum, 6 steps): 56 s on 16 vCPUs (AMD EPYC).", "r²SCAN single point, 2 runs: 15 s (10 atoms, 1,456 k-points) and 49 s (50 atoms, 56 k-points, cell with vacuum) on 16 vCPUs (AMD EPYC).", "r²SCAN single point (20 atoms, 720 k-points): 81 s on 4 vCPUs (AMD EPYC 9R45).", "r²SCAN relaxation in a fixed cell, 3 runs (cell with vacuum, 6 steps): from 49 s (20 atoms, 121 k-points) to 1.8 min (70 atoms, 20 k-points) on 16 vCPUs, summing to 3.8 min.", "r²SCAN single point, 5 runs: from 44 s (10 atoms, 1,360 k-points) to 88 s (70 atoms, 35 k-points, cell with vacuum) on 16 vCPUs, summing to 6.1 min.", "Together these used 5.2 vCPU-hours.", "These runs were for 4 cuts of its faces together."]}}